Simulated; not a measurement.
{"formula": "CaCuCrS3", "space_group": "P2_1/m", "property": "orbital make-up of the electronic states", "method": {"name": "r²SCAN, with Löwdin's projections of the states", "program": "our DFT code", "known_error": "In our tests on 61 crystals, our DFT code and VASP agreed within 0.05 eV on a centre and 1 point on a share nine times in ten, but another choice of orbitals often changes a share by 10 to 60% of itself, and typically moves a centre by 0.1 eV, or by 0.3 for an early metal's d and 0.7 for a metal's p."}, "notes": ["Our DFT code projects the states on free atoms' orbitals, made orthogonal by Löwdin's method, and our own script averages over energy, so counts and shares are approximate.", "A shell's centre is the mean energy of the middle 80% of its filled states, over all its element's atoms, and its marks are the means around their 10% and 90% points. Its count includes its share of the bonds, so a formally empty shell has one too.", "Energies are from the valence-band top, and states are counted down to −12 eV, or −17 for Cr 3d and S 3p. A shell may have gaps between its marks, so its centre is a mean and needn't be a level. Weight in a distant band can pull a mark far out, and the centre too.", "The shares of the highest filled and the lowest empty state are means over any states that are degenerate with them. Those within 0.3 eV can differ, since a flatter band nearby can outweigh that state.", "The rest of the states lies in shells that aren't named, such as most elements' outer s, or in no orbital, as between the atoms. Most metals' empty p shells aren't projected on, so their neighbours' counts and shares take in part of that weight.", "The empty d shell of Ca is projected on for the shares, and not for the counts.", "The d shell of Ca is wide enough to take in part of the neighbours' states, so its weight in the filled states can be too high.", "The remaining notes are on the crystal's structure and ground state.", "r²SCAN can choose the wrong magnetic order, or give one to a crystal that really has none."], "caution": "The crystal's structure or ground state is in some doubt; see the notes after the results.", "structure": {"cell": {"a": 7.368, "b": 3.668, "c": 8.228, "beta": 104.81}, "sites": [["Ca", "2e", 0.2023, 0.25, 0.2525], ["Cu", "2e", 0.0857, 0.25, 0.5904], ["Cr", "2e", 0.669, 0.25, 0.1559], ["S", "2e", 0.1151, 0.25, 0.8716], ["S", "2e", 0.554, 0.25, 0.8546], ["S", "2e", 0.7478, 0.25, 0.4676]], "relaxed_in": "r²SCAN", "starting_structure": "a calculated one from the Open Quantum Materials Database"}, "values": {"filled_shells": {"Cu 3d": {"electrons_per_atom": 9.7, "centre_eV": -2.56, "lower_mark_eV": -4.5, "upper_mark_eV": -1.1}, "Cr 3d": {"electrons_per_atom": 4.7, "centre_eV": -3.04, "lower_mark_eV": -6.0, "upper_mark_eV": -1.5}, "S 3p": {"electrons_per_atom": 5.0, "centre_eV": -3.88, "lower_mark_eV": -5.8, "upper_mark_eV": -1.3}}, "shares_within_0.3_eV_of_the_valence_band_top_percent": {"S 3p": 52, "Cu 3d": 40, "Ca 3d": 4, "Cr 3d": 3, "the rest": 2}, "shares_within_0.3_eV_of_the_conduction_band_bottom_percent": {"Cr 3d": 55, "S 3p": 26, "Ca 3d": 6, "Cu 3d": 1, "the rest": 11}, "shares_of_the_highest_filled_state_percent": {"S 3p": 56, "Cu 3d": 38, "Ca 3d": 3, "Cr 3d": 2, "the rest": 1}, "shares_of_the_lowest_empty_state_percent": {"Cr 3d": 59, "Ca 3d": 15, "S 3p": 10, "Cu 3d": 1, "the rest": 14}}, "ground_state": {"method": "r²SCAN", "program": "our DFT code", "energy_above_hull_meV_per_atom": 61, "magnetic_order": "antiferromagnetic"}, "notes_on_the_results": {"notes": ["The remaining notes are on the crystal's structure and ground state.", "Without a U, the gap in r²SCAN of a compound with moments on an open d shell can be several times too narrow."]}, "run_times": {"this_property": ["Our DFT code, r²SCAN single point with density of states, 2 runs (24 atoms, 96 k-points, 420-point k-mesh for the density of states, spin-polarised): 2.4 to 2.6 min each on 16 vCPUs (AMD EPYC).", "Of these, the runs added for the analysis of the shells (methods run: r²SCAN) used 39 vCPU-minutes.", "Of these, the runs added for the analysis of the band edges (methods run: r²SCAN) used 42 vCPU-minutes.", "A calculation may also rest on runs that weren't added for it."]}}